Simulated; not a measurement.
{"formula": "CsTlW2O8", "space_group": "P-3m1", "property": "electric field gradients and quadrupole couplings", "method": {"name": "r²SCAN", "program": "dft", "known_error": "In our tests on 74 crystals, 83 quadrupole couplings of various elements lay typically 10% from the measured ones, and within 25% four times in five, though small ones can be far off."}, "notes": ["The gradients are for atoms at rest. Vzz is the tensor's principal value of largest size. A coupling is the size of eQVzz/h, for the isotope's tabulated quadrupole moment Q (Stone, IAEA, INDC(NDS)-0833, 2021). A site's number counts its element's sites in the structure's order.", "Spin–orbit coupling is left out, which can move the gradients at and beside Tl and W. In our tests it moved some heavy elements' by next to nothing, and Bi's in Bi₂Se₃ by over half.", "We haven't compared a gradient at Tl and W with measurement, so the known error doesn't cover it.", "The remaining notes are on the crystal's structure and ground state.", "In a wide-gap oxide of Ti, V, Nb, Ta, Mo or W, the gap in r²SCAN is typically 0 to 15% below the measured edge of absorption, by our tests."], "values": {"sites": {"Cs": {"Vzz_1e21_V_per_m2": -4.95, "asymmetry": 0.0, "isotope": "133Cs", "quadrupole_coupling_size_MHz": 0.411, "highest_NQR_line_MHz": 0.088}, "Tl": {"Vzz_1e21_V_per_m2": -4.66, "asymmetry": 0.0}, "W": {"Vzz_1e21_V_per_m2": 3.77, "asymmetry": 0.0}, "O1": {"Vzz_1e21_V_per_m2": 0.31, "asymmetry": 0.0, "Vzz_axis": "along c (towards a neighbouring W)", "isotope": "17O", "quadrupole_coupling_size_MHz": 0.193, "highest_NQR_line_MHz": 0.058}, "O2": {"Vzz_1e21_V_per_m2": 5.83, "asymmetry": 0.2, "Vzz_axis": "at 16° to its shortest bond (to W)", "isotope": "17O", "quadrupole_coupling_size_MHz": 3.61, "highest_NQR_line_MHz": 1.07}}}, "structure": {"cell": {"a": 5.98, "c": 8.172}, "sites": [["Cs", "1a", 0, 0, 0], ["Tl", "1b", 0, 0, 0.5], ["W", "2d", "1/3", "2/3", 0.2678], ["O", "2d", "1/3", "2/3", 0.0553], ["O", "6i", 0.1689, 0.8311, 0.3345]], "relaxed_in": "r²SCAN", "starting_structure": "a calculated one from the Open Quantum Materials Database"}, "ground_state": {"method": "r²SCAN", "program": "dft", "energy_above_hull_meV_per_atom": 66, "magnetic_order": "none"}, "notes_on_the_results": {"notes": ["By Löwdin's projections, O1's p orbital along the axis of Vzz holds 1.55 electrons, and the two across it 1.60 each on average; O2's p orbital along the axis of Vzz holds 1.52 electrons, and the two across it 1.69 each on average. These counts move charge from anions to cations, so they compare only between sites with like neighbours, and to about 0.03 electron. In our tests an imbalance of under 0.2 electron followed the gradient poorly."]}, "run_times": {"this_property": ["r²SCAN single point with electric field gradients (12 atoms, 240 k-points): 9 s on 4 vCPUs (Intel Xeon).", "r²SCAN single point (12 atoms, 240 k-points): 16 s on 4 vCPUs (Intel Xeon).", "Together these used 1.7 vCPU-minutes."]}}